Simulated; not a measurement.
{"formula": "MgGaAlO4", "space_group": "P4_122", "property": "band gap under pressure", "method": {"name": "r²SCAN, from cells of slightly less and more volume with the shape and atoms relaxed, at 0 K", "program": "dft", "known_error": "In our tests of r²SCAN on nine mostly stiff crystals without moments, the gap's dE/d ln V was on average 1.0 eV from the measured one and its dE/dP 7 meV per GPa, though a soft crystal's error per GPa can be many times that."}, "notes": ["The remaining notes are on the crystal's structure and ground state.", "The gap in r²SCAN is typically 20 to 30% too narrow, by our tests."], "caution": "The crystal's structure or ground state is in some doubt; see the notes after the results.", "structure": {"cell": {"a": 5.774, "c": 8.158}, "sites": [["Mg", "4a", 0, 0.2442, 0], ["Ga", "4b", 0.5, 0.2418, 0], ["Al", "4c", 0.2535, 0.2535, 0.375], ["O", "8d", 0.0036, 0.2579, 0.7477], ["O", "8d", 0.2579, 0.4927, 0.9932]], "relaxed_in": "r²SCAN", "starting_structure": "a calculated one from the Open Quantum Materials Database"}, "values": {"gap_slope_with_pressure_meV_per_GPa": 46.7, "gap_slope_with_log_volume_eV": -9.57, "least_direct_gap_slope_with_log_volume_eV": -9.75, "hydrostatic_bulk_modulus_GPa": 205}, "ground_state": {"method": "r²SCAN", "program": "dft", "energy_above_hull_meV_per_atom": 55, "band_gap_eV": 4.89, "magnetic_order": "none"}, "notes_on_the_results": {"notes": ["With 2% less and more volume (steps of 0.02 in ln V), and the shape and atoms relaxed, the pressure changes by +4.27 and −3.93 GPa, which is a bulk modulus of 205 GPa. Each 1% of volume changes a by 0.34% and c by 0.33%.", "The r²SCAN gap changes by +193 meV when squeezed and by −190 meV when stretched, so dE/d ln V is −9.57 eV and dE/dP is 46.7 meV per GPa.", "The least direct gap changes by +196 meV when squeezed and by −194 meV when stretched, so its dE/d ln V is −9.75 eV and its dE/dP is 47.6 meV per GPa.", "The remaining notes are on the crystal's structure and ground state.", "The crystal lies 55 meV per atom above another structure of this formula, one from OQMD in space group P4_122 too but with its atoms arranged differently."]}, "run_times": {"this_property": ["r²SCAN relaxation in a fixed cell, 5 runs (28 atoms, 150 k-points): from 14 s (2 steps) to 28 s (4 steps) on 16 vCPUs, summing to 97 s.", "r²SCAN single point with band energies, 3 runs (28 atoms, 36 k-points, bands at 16 k-points): 15 to 16 s each on 4 vCPUs (AMD EPYC), summing to 46 s.", "Together these used 29 vCPU-minutes."]}}